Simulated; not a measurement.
{"formula": "Y3TiGa12", "space_group": "P4/mmm", "property": "optical response and colour of a metal", "method": {"name": "r²SCAN", "program": "dft", "known_error": "In our tests on 21 metals, its reflectance near 633 nm missed the measured one by 4 percentage points in the median, but by 19 to 28 in copper, TiN and AuAl₂, and in an earlier test by 38 in VN."}, "notes": ["The spectrum is that of independent particles, without local fields or spin–orbit coupling. The free electrons' damping isn't calculated, but taken as 0.1 eV. The transitions between bands are smeared by 0.1 eV, and their lifetimes, which would smooth peaks and dips, are left out.", "A reflectance is a flat surface's at normal incidence, and the colour is that of its mirror reflection in daylight. They and ε are means over polarisations. The film is free-standing and has that mean ε, and the sunlight is AM1.5G. The sphere is far smaller than the wavelength, and a value for a range is a mean over photon energy.", "The lowest plasmon is taken as the first energy at which ε₁ rises through zero with an ε₂ under 2, or under 5 if that zero is sharp. The strongest peak of energy loss can lie far higher. Over 8 eV ε₁ often grazes zero, so the plasmon can be many eV wide, and another zero could have counted. Its energy hasn't been tested against measurement."], "structure": {"cell": {"a": 4.177, "c": 16.687}, "sites": [["Y", "1a", 0, 0, 0], ["Y", "2g", 0, 0, 0.2598], ["Ti", "1b", 0, 0, 0.5], ["Ga", "1c", 0.5, 0.5, 0], ["Ga", "1d", 0.5, 0.5, 0.5], ["Ga", "2h", 0.5, 0.5, 0.253], ["Ga", "4i", 0, 0.5, 0.1293], ["Ga", "4i", 0, 0.5, 0.3877]], "relaxed_in": "r²SCAN", "starting_structure": "a calculated one from the Alexandria database"}, "values": {"unscreened_plasma_energy_of_free_electrons_eV": 5.32, "least_unscreened_plasma_energy_over_polarisations_eV": 4.85, "polarisation_of_plasmon_and_onset": "across c", "lowest_plasmon_eV": 14.46, "interband_onset_eV": null, "reflectance_percent": {"450 nm": 66, "550 nm": 66, "633 nm": 66, "650 nm": 66}, "permittivity_at_633_nm": {"ε1": -9.2, "ε2": 31}, "interband_ε2": {"0.5 eV": 117, "0.75 eV": 48, "1 eV": 30, "1.25 eV": 29, "1.5 eV": 36, "2 eV": 30, "3 eV": 16, "5 eV": 7.5}, "plasmonic_quality_−ε1/ε2_at_633_nm": 0.29, "colour_CIELAB": {"L*": 85, "a*": 0, "b*": 0, "C*": 0}, "sunlight_absorbed_by_an_opaque_piece_percent": 30, "daylight_through_a_10_nm_film_percent": 14, "width_of_hyperbolic_range_eV": 0.0, "absorption_of_a_small_sphere_in_water_um2_per_um3": {"400 to 700 nm": 11, "700 to 1350 nm": 3.9}, "mean_interband_ε2_from_800_to_2500_nm": 43}, "ground_state": {"method": "r²SCAN", "program": "dft", "energy_above_hull_meV_per_atom": 62, "magnetic_order": "none"}, "notes_on_the_results": {"notes": ["The free electrons' plasma energy is 5.32 eV (5.5 across c and 4.9 along c). The plasmon is given for light polarised across c, where the crystal conducts best. With the transitions between bands, the lowest plasmon lies at 14.46 eV, where that polarisation's ε₁ rises through zero and ε₂, with the free electrons' part, is 0.14.", "Up to 8 eV, the mean ε₂ of the transitions between bands has a local peak of 36 at 1.5 eV. For light polarised across c, the ε₂ of the transitions between bands is already over 1 at 0.3 eV, the lowest energy that is looked at, so no onset is given. A clear window, in which it stays under 1 just above the plasmon, is looked for only where the plasmon lies under 5 eV.", "The absorption of a small sphere of it in water has no strong, clear peak between 0.5 and 5 eV, but rises to 68 μm² per μm³ by 5 eV. The sphere's plasmon needs ε₁ near −3.5 and a small ε₂."]}, "run_times": {"this_property": ["r²SCAN single point with independent-particle optics (16 atoms, 256 k-points, 128-point k-mesh for the optics, 209 bands, k·p interpolation between the k-points): 3.5 min on 4 vCPUs (Intel Xeon)."]}}